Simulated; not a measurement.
{"formula": "Sr2AlO4", "space_group": "I4/mmm", "property": "orbital make-up of the electronic states", "method": {"name": "r²SCAN, with Löwdin's projections of the states", "program": "our DFT code", "known_error": "In our tests on 61 crystals, our DFT code and VASP agreed within 0.05 eV on a centre and 1 point on a share nine times in ten, but another choice of orbitals often changes a share by 10 to 60% of itself, and typically moves a centre by 0.1 eV, or by 0.3 for an early metal's d and 0.7 for a metal's p."}, "notes": ["Our DFT code projects the states on free atoms' orbitals, made orthogonal by Löwdin's method, and our own script averages over energy, so counts and shares are approximate.", "A shell's centre is the mean energy of the middle 80% of its filled states, over all its element's atoms, and its marks are the means around their 10% and 90% points. Its count includes its share of the bonds, so a formally empty shell has one too.", "What a shell has below the lowest energy that is counted, as in the 2s bands of N, O and F, is left out, so its count can be short.", "Energies are from the Fermi level, and states are counted down to −12 eV. A shell may have gaps between its marks, so its centre is a mean and needn't be a level. Weight in a distant band can pull a mark far out, and the centre too.", "Densities of states are of both spins, and are converged to about 5%, except beside narrow peaks and in dips. Those at the Fermi level are averaged over about 0.1 eV, so beside a steep edge they take in its tail.", "The rest of the states lies in shells that aren't named, such as most elements' outer s, or in no orbital, as between the atoms. Most metals' empty p shells aren't projected on, so their neighbours' counts and shares take in part of that weight.", "The empty d shell of Sr is projected on for the shares, and not for the counts.", "The d shell of Sr is wide enough to take in part of the neighbours' states, so its weight at the Fermi level can be too high.", "The remaining notes are on the crystal's structure and ground state.", "Without a U, r²SCAN can turn an insulating oxide or halide with moments into a metal.", "r²SCAN can give a metal moments that are too large, or that the real one lacks, and can choose the wrong order."], "structure": {"cell": {"a": 3.804, "c": 12.439}, "sites": [["Sr", "4e", 0, 0, 0.3574], ["Al", "2a", 0, 0, 0], ["O", "4c", 0, 0.5, 0], ["O", "4e", 0, 0, 0.1548]], "relaxed_in": "r²SCAN", "starting_structure": "a calculated one from the Alexandria database"}, "values": {"filled_shells": {"Al 3p": {"electrons_per_atom": 0.6, "centre_eV": -3.52, "lower_mark_eV": -5.0, "upper_mark_eV": -1.9}, "O 2p": {"electrons_per_atom": 5.2, "centre_eV": -1.82, "lower_mark_eV": -4.0, "upper_mark_eV": -0.5}}, "states_at_the_fermi_level_per_eV_per_atom": 0.32, "mean_states_per_eV_per_atom_in_ranges_from_the_fermi_level": {"−1.5 to 0 eV": 0.94, "−0.3 to 0 eV": 0.48, "0 to 0.3 eV": 0.47, "0 to 1.5 eV": 0.095}, "shares_at_the_fermi_level_percent": {"O 2p": 94, "Sr 4d": 4, "the rest": 2}, "states_at_the_fermi_level_per_eV_per_atom_of_its_element": {"Sr 4d": 0.041, "Al 3p": 0.004, "O 2p": 0.53}}, "ground_state": {"method": "r²SCAN", "program": "our DFT code", "energy_above_hull_meV_per_atom": 60, "magnetic_order": "ferromagnetic"}, "notes_on_the_results": {"notes": ["Within 1.5 eV of the Fermi level the density of states, per eV and atom and averaged over about 0.1 eV, is highest (1.29) at −0.60 eV. It stays above half of that from −2.33 to −0.43 eV. Within 1.5 eV of the Fermi level it is lowest (0.000) at the upper end of that range."]}, "run_times": {"this_property": ["Our DFT code, r²SCAN single point with density of states, 2 runs (7 atoms, 10×10×10 k-mesh, 18×18×18 k-mesh for the density of states, spin-polarised): 20 to 21 s each on 16 vCPUs (AMD EPYC).", "Of these, the runs added for the analysis of the shells (methods run: r²SCAN) used 5.3 vCPU-minutes.", "Of these, the runs added for the analysis of the Fermi level (methods run: r²SCAN) used 5.6 vCPU-minutes.", "A calculation may also rest on runs that weren't added for it."]}}